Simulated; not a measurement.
{"formula": "Ag2(PF6)F2", "space_group": "P-3m1", "property": "magnetic ordering temperature, exchange couplings and magnons", "method": {"name": "r²SCAN linear response, with a classical Monte Carlo", "program": "The DFT code and UppASD 6.0.2"}, "notes": ["These values belong to the calculated collinear order, which may well not be the real one, and another order would have others.", "The spins are turned slightly, with all the electrons free to relax, and the energy is mapped on E = −Σ J e·e over pairs of unit vectors, so a positive J favours parallel spins.", "The model leaves out anisotropy, which can hold a collinear order against a small gain.", "The Curie–Weiss temperature is much rougher than an ordering temperature, and can have the wrong sign where couplings compete.", "A coupling's neighbours are the number of such pairs that an atom of its first site has, on average.", "An element's sites are numbered as they come in the structure.", "The remaining notes are on the crystal's structure and ground state.", "Without a U, r²SCAN can turn an insulating oxide or halide with moments into a metal.", "r²SCAN can give a metal moments that are too large, or that the real one lacks, and can choose the wrong order."], "caution": "Some of these results are doubtful; see the notes after them.", "values": {"neel_temperature_K": null, "mean_field_temperature_K": null, "curie_weiss_temperature_K": 157, "model_keeps_the_order": false, "magnon_bandwidth_meV": null, "mean_spins_with_what_they_induce_μB": {"Ag": 0.49}, "chief_couplings": [{"pair": "Ag–Ag", "distance_Å": 4.19, "neighbours": 1, "spins": "parallel", "J_meV": 0.2}, {"pair": "Ag–Ag", "distance_Å": 4.19, "neighbours": 2, "spins": "opposed", "J_meV": 0.05}, {"pair": "Ag–Ag", "distance_Å": 4.21, "neighbours": 2, "spins": "parallel", "J_meV": 31.2}, {"pair": "Ag–Ag", "distance_Å": 7.73, "neighbours": 12, "spins": "67% opposed", "J_meV": -0.13}, {"pair": "Ag–Ag", "distance_Å": 7.73, "neighbours": 3, "spins": "parallel", "J_meV": 0.01}, {"pair": "Ag–Ag", "distance_Å": 8.42, "neighbours": 2, "spins": "parallel", "J_meV": -11.8}]}, "structure": {"cell": {"a": 6.485, "c": 4.21}, "sites": [["Ag", "2d", "1/3", "2/3", 0.2222], ["P", "1a", 0, 0, 0], ["F", "2d", "1/3", "2/3", 0.722], ["F", "6i", 0.1175, 0.8825, 0.2208]], "relaxed_in": "r²SCAN", "starting_structure": "a calculated one from the Alexandria database"}, "ground_state": {"method": "r²SCAN", "program": "dft", "energy_above_hull_meV_per_atom": 78, "magnetic_order": "antiferromagnetic", "kind_of_order_is_decided_in_this_method": false}, "notes_on_the_results": {"notes": ["An oxide or a halide without a gap is often a false metal, whose couplings can be far from the real crystal's.", "In this calculation it is a metal. The moment on F1 (0.11 μB) counts as induced, and not as a spin. Induced moments are by Hirshfeld's partitioning. Divalent silver is like divalent copper, for which KCuF₃ came out over four times too warm, and it has hardly been tested here.", "All of one atom's couplings add up to: Ag +41.9 meV. In such a sum each counts as positive where it favours this order. The model fades them out between 12 and 24 Å, and each sum is of the faded ones, though the chief couplings are given whole. In the model, parallel spins lie 0.60 meV per spin above this order, with the structure held.", "Cooled in UppASD, the model ends in a spiral or canted state, 0.21 meV per spin below this order. That gain is 1.0% of the cooled state's energy. In that state the Ag–Ag pairs at 4.21 Å that are parallel in this order have a mean cosine of +0.71, and the Ag–Ag pairs at 8.42 Å that are parallel in this order have a mean cosine of 0.00.", "In a classical Monte Carlo (UppASD) it is disordered even at a twenty-fifth of the 163 K of mean field, so no ordering temperature or magnons are given. Its couplings of over a twentieth of the strongest join the spins only into chains.", "The response is on a k-mesh of 384 points, with a smearing of 0.1 eV.", "A metal's distant couplings converge slowly. In our test on 142 metals of up to 16 atoms, by the force theorem, a k-mesh 1.5 times as fine, with the couplings faded out by 36 Å, changed the mean-field temperature by a median 1%. It changed those stiffnesses and magnon speeds that we would give as values by a median 3%, and one in ten by over 14%, and it reversed the order's stability against small turns in 9 of the metals.", "The remaining notes are on the crystal's structure and ground state.", "The magnetic order is undecided, since the lowest states are too close to rank with confidence.", "The ground state's Fermi level lies about 0.6 eV below a gap of about 2.5 eV, with 2 holes between them for every 22 atoms."]}, "run_times": {"this_property": ["r²SCAN single point (22 atoms, 60 k-points, spin-polarised, light settings): 8 s on 16 vCPUs (AMD EPYC).", "r²SCAN single point with exchange couplings (22 atoms, 384 k-points, spin-polarised): 8.1 min on 16 vCPUs (Intel Xeon).", "UppASD, classical Heisenberg Monte Carlo temperature scan with the model's ground state (4 spins and 1,538 couplings per cell, supercells of some thousands of spins): 2.2 min on 2 vCPUs (AMD EPYC).", "Together these used 2.3 vCPU-hours."]}}